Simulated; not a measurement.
{"formula": "BaLa2Ti3O10", "space_group": "Cmcm", "property": "band gap", "method": {"name": "HSE06, without phonons or spin–orbit coupling, but for the values that name the coupling", "program": "dft", "known_error": "In our tests on 25 oxides of early transition metals to which it gave 2 to 4 eV, HSE06 missed the measured gap, mostly an edge of absorption, by 0.4 eV on average, and was usually too wide."}, "notes": ["Coordinates of k are in the reciprocal axes of the conventional cell."], "structure": {"cell": {"a": 3.914, "b": 28.37, "c": 7.679}, "sites": [["Ba", "4c", 0, 0.2589, 0.25], ["La", "4c", 0, 0.4266, 0.25], ["La", "4c", 0, 0.579, 0.25], ["Ti", "4a", 0, 0, 0], ["Ti", "8f", 0, 0.1473, 0.5039], ["O", "4b", 0, 0.5, 0], ["O", "4c", 0, 0.1456, 0.25], ["O", "4c", 0, 0.875, 0.25], ["O", "4c", 0, 0.9865, 0.25], ["O", "8f", 0, 0.0669, 0.0424], ["O", "8f", 0, 0.2081, 0.5433], ["O", "8f", 0, 0.367, 0.0064]], "relaxed_in": "r²SCAN", "starting_structure": "a calculated one from the Materials Project"}, "values": {"band_gap_eV": 3.61, "gap_type": "indirect", "valence_top_at": "zone-boundary point k = (0.5, 0.5, 0)", "conduction_bottom_at": "Γ", "least_direct_gap_eV": 3.65, "least_direct_gap_at": "zone-boundary point k = (0, 1, 0)", "band_gap_with_spin_orbit_eV": 3.61}, "measured": ["Measured on BaLa2Ti3O10 (C222): band gap 3.33 eV (powder, diffuse reflectance)."], "ground_state": {"method": "r²SCAN", "program": "dft", "energy_above_hull_meV_per_atom": 0, "band_gap_eV": 2.53, "magnetic_order": "none"}, "notes_on_the_results": {"notes": ["Spin–orbit coupling doesn't change the gap in r²SCAN on this structure, and so is taken not to change HSE06's.", "The remaining notes are on the crystal's structure and ground state.", "The crystal's relaxation began in space group Cmc2_1 with 32 atoms in the primitive cell, and ended within 0.03 Å of the higher symmetry of space group Cmcm."]}, "run_times": {"this_property": ["HSE06 single point with band energies (32 atoms, 36 k-points, bands at 5 k-points): 1.7 min on 16 vCPUs (AMD EPYC).", "r²SCAN+SOC single point with band energies (32 atoms, 36 k-points, with a search for the band edges over many further k-points): 54 s on 16 vCPUs (AMD EPYC).", "Together these used 41 vCPU-minutes.", "Of these, the runs added for a study of the band edges with spin–orbit coupling (methods run: r²SCAN+SOC) used 14 vCPU-minutes.", "A calculation may also rest on runs that weren't added for it."]}}